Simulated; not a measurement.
{"formula": "BaTe2", "space_group": "C2/m", "property": "band gap", "method": {"name": "HSE06, without phonons or spin–orbit coupling, but for the values that name the coupling", "program": "dft", "known_error": "In our tests on 27 semiconductors to which it gave under 1 eV, HSE06 missed the measured gap by 0.2 eV on average."}, "notes": ["The change that spin–orbit coupling makes to the gap is from HSE06 made self-consistent with it.", "Coordinates of k are in the reciprocal axes of the conventional cell."], "caution": "The crystal's structure or ground state is in some doubt; see the notes after the results.", "structure": {"cell": {"a": 11.308, "b": 4.654, "c": 4.674, "beta": 102.36}, "sites": [["Ba", "2a", 0, 0, 0], ["Te", "4i", 0.3723, 0, 0.4537]], "relaxed_in": "r²SCAN+rVV10", "starting_structure": "a calculated one from the Alexandria database"}, "values": {"band_gap_eV": 0.64, "gap_type": "indirect", "valence_top_at": "zone-boundary point k = (1, 0, −0.5)", "conduction_bottom_at": "zone-boundary point k = (1, 0, 0)", "least_direct_gap_eV": 0.73, "least_direct_gap_at": "zone-boundary point k = (1, 0, −0.5)", "band_gap_with_spin_orbit_eV": 0.62, "least_direct_gap_with_spin_orbit_eV": 0.69}, "ground_state": {"method": "r²SCAN+rVV10", "program": "dft", "energy_above_hull_meV_per_atom": 85, "band_gap_eV": 0.25, "band_gap_with_spin_orbit_eV": 0.24, "magnetic_order": "none"}, "notes_on_the_results": {"notes": ["The coupling changes the ground state's gap by at most a third, and on average narrows its direct gaps by under a third of the least one, so the bands are taken not to be inverted by it.", "The remaining notes are on the crystal's structure and ground state.", "The crystal lies 85 meV per atom above another structure of this formula, one from the Materials Project in space group I4/mcm."]}, "run_times": {"this_property": ["HSE06 single point with band energies, 2 runs (3 atoms, 120 k-points): 10 s (bands at 5 k-points) and 11 s (bands at 3 k-points) on 16 vCPUs.", "HSE06+SOC single point with band energies, 2 runs (3 atoms, 120 k-points): 41 s (bands at 5 k-points) and 65 s (bands at 1 k-point) on 16 vCPUs.", "Together these used 34 vCPU-minutes."]}}